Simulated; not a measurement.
{"formula": "HfZrO4", "space_group": "Cmmm", "property": "core-level shift in X-ray photoemission", "of": {"line": "Hf 4f", "reference": "hafnium, in space group 194"}, "method": {"name": "r²SCAN without spin–orbit coupling, with a core electron taken out of one atom in a supercell of 48 atoms, and the valence electrons relaxed (ΔSCF). Our own script subtracts the reference crystal's result", "program": "VASP 6.6.1, with our DFT code and pydefect 0.10.1 for a charged supercell's images", "known_error": "In our tests on 16 lines of oxides with a gap, 11 shifts were 0.4 to 1.5 eV above the measured ones, by 1.1 on average, and the others, which were Ti's and those of the narrow-gap Bi₂O₂Se, were up to 0.8 below them."}, "notes": ["The hole leaves the supercell charged. The screening part includes a correction of +0.54 eV for its periodic images, with the electrons' permittivity of 4.3 to 4.9 that our DFT code gives in r²SCAN.", "Counted from the valence band's top, as the known error's measurements of such crystals are too, a shift tells as much of that top as of the atom's charge. Counted from the Fermi level, as most spectra are, the line would lie higher by up to that top's real distance from the conduction band. The top is r²SCAN's, whose error differs between kinds of state, so a small shift between two crystals with unlike tops may be the functional's.", "A positive shift is a higher binding energy than the reference's. The initial-state part is from the level's depth in the ground state, and the screening part is positive where the hole is screened less well than in the reference. Satellites, vibrations and surfaces are left out.", "The level's depth is from the crystal's own cell, and the screening part from two runs of the supercell with the same settings, with the hole and without. There the hole's atom is a species of its own, and the others may have softer PAW files.", "The reference was calculated at its measured structure.", "The remaining notes are on the crystal's structure and ground state.", "The gap in r²SCAN is typically 20 to 30% too narrow, by our tests."], "caution": "The crystal's structure or ground state is in some doubt; see the notes after the results.", "structure": {"cell": {"a": 6.856, "b": 6.871, "c": 3.238}, "sites": [["Hf", "2a", 0, 0, 0], ["Zr", "2c", 0.5, 0, 0.5], ["O", "4g", 0.3043, 0, 0], ["O", "4j", 0, 0.1935, 0.5]], "relaxed_in": "r²SCAN", "starting_structure": "a calculated one from the Materials Project"}, "values": {"binding_energy_from_the_valence_band_top_eV": 14.37, "binding_energy_shift_eV": 0.17, "initial_state_part_eV": -1.82, "screening_part_eV": 1.99, "counted_from": "the valence band's top", "reference_counted_from": "the Fermi level"}, "ground_state": {"method": "r²SCAN", "program": "our DFT code", "energy_above_hull_meV_per_atom": 52, "magnetic_order": "none"}, "notes_on_the_results": {"notes": ["The remaining notes are on the crystal's structure and ground state.", "Another structure of this formula, one from the Materials Project in space group I4_1md, lies 15 meV per atom below the crystal."]}, "run_times": {"this_property": ["Our DFT code, r²SCAN DFPT permittivity and Born charges with their ground state (6 atoms, 128 k-points, 128-point k-mesh for the density and further k-points of its own for the field's response): 17 s on 4 vCPUs (AMD EPYC).", "pydefect, image-charge correction: 1 s on 4 vCPUs (AMD EPYC).", "Its runs, timed or not, include those on its reference."]}}